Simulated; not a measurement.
{"formula": "Ba2TeSe3", "space_group": "Immm", "property": "Seebeck coefficient against doping and temperature", "of": {"carriers": "holes"}, "method": {"name": "Boltzmann equation at a constant relaxation time, on HSE06's bands with spin–orbit coupling, as our own script fitted them to its levels and r²SCAN's", "program": "The DFT code and BoltzTraP2 26.3.1", "known_error": "In our tests on five undoped semimetals at 300 K, it had the wrong sign in two, and missed the measured coefficients by 8 to 79 μV/K, while it gave another, Fe₂VAl, a false gap of about 1 eV. In later tests with the DFT code on ScAs and WSi₂, whose bands overlap by over 1 eV, it had the right signs, and missed their small coefficients by up to 7 μV/K. Our only test on a doped crystal whose bands overlap by over 0.1 eV in r²SCAN was Cu₃SbSe₄, which is really a semiconductor, and there it missed measured coefficients by up to 370 μV/K. Our checks add no k-points between the lines that a note describes, so a value can occasionally be off by several times what they show, above all where many bands cross near an edge, as in a supercell."}, "notes": ["Each mass is that of one parabolic band with as many holes and the same conductivity or Seebeck coefficient. Those are of the holes alone, and count the undoped crystal's own among them.", "While one sign of carrier conducts, the coefficient depends on how the relaxation time changes with energy, and not on its length. The second set of values has scattering in proportion to the density of states, which in doped crystals missed measurements by more, nearly always falling short, and sometimes had the wrong sign. Among undoped semimetals it had the measured sign in CoSi, NbP, NbAs, TaAs and ScAs, but on r²SCAN's bands not in Fe₂VAl.", "Doping only moves the Fermi level in the static crystal's bands, which is crude at 10²¹ per cm³. Phonon drag and polarons are left out, and whether the crystal can be so doped or so heated isn't calculated."], "caution": "Some of these results are doubtful; see the notes after them.", "structure": {"cell": {"a": 4.34, "b": 5.388, "c": 17.029}, "sites": [["Ba", "4i", 0, 0, 0.3542], ["Te", "2a", 0, 0, 0], ["Se", "2d", 0.5, 0, 0.5], ["Se", "4i", 0, 0, 0.1656]], "relaxed_in": "r²SCAN+rVV10", "starting_structure": "a calculated one from the Alexandria database"}, "values": {"net_doping_per_cm3": [1e+18, 1e+19, 1e+20, 1e+21], "seebeck_coefficient_microvolt_per_K": {"300 K": [0, 0, -1, -18], "600 K": [-2, -3, -4, -32], "900 K": [-8, -8, -10, -42]}, "seebeck_coefficient_with_scattering_by_density_of_states_microvolt_per_K": {"300 K": [-4, -4, -5, -28], "600 K": [-13, -13, -14, -45], "900 K": [-32, -32, -32, -58]}, "seebeck_coefficient_by_axis_microvolt_per_K": {"a": {"300 K": [20, 20, 19, 12], "600 K": [41, 41, 39, 24], "900 K": [61, 61, 57, 35]}, "b": {"300 K": [-2, -2, -2, -21], "600 K": [-5, -5, -7, -39], "900 K": [-12, -12, -15, -52]}, "c": {"300 K": [null, null, null, null], "600 K": [null, null, null, null], "900 K": [null, null, null, null]}}, "conductivity_over_relaxation_time_1e18_per_ohm_m_s": {"300 K": [270, 270, 260, 220], "600 K": [260, 260, 260, 220], "900 K": [260, 260, 250, 210]}, "conductivity_over_relaxation_time_by_axis_1e18_per_ohm_m_s": {"a": {"300 K": [47, 47, 50, 73], "600 K": [46, 47, 49, 73], "900 K": [46, 46, 49, 72]}, "b": {"300 K": [750, 750, 740, 600], "600 K": [740, 740, 730, 580], "900 K": [720, 720, 710, 550]}, "c": {"300 K": [null, null, null, null], "600 K": [null, null, null, null], "900 K": [null, null, null, null]}}, "undoped_seebeck_coefficient_microvolt_per_K": {"300 K": 0, "600 K": -2, "900 K": -8}, "undoped_seebeck_coefficient_with_scattering_by_density_of_states_microvolt_per_K": {"300 K": -4, "600 K": -13, "900 K": -32}, "undoped_seebeck_coefficient_by_axis_microvolt_per_K": {"a": {"300 K": 20, "600 K": 41, "900 K": 61}, "b": {"300 K": -1, "600 K": -5, "900 K": -12}, "c": {"300 K": null, "600 K": null, "900 K": null}}, "undoped_conductivity_over_relaxation_time_1e18_per_ohm_m_s": {"300 K": 270, "600 K": 260, "900 K": 260}, "undoped_conductivity_over_relaxation_time_by_axis_1e18_per_ohm_m_s": {"a": {"300 K": 47, "600 K": 46, "900 K": 46}, "b": {"300 K": 750, "600 K": 740, "900 K": 720}, "c": {"300 K": null, "600 K": null, "900 K": null}}, "undoped_carriers_of_each_sign_per_cm3": {"300 K": 8.2e+20, "600 K": 8.2e+20, "900 K": 8.3e+20}, "fermi_level_below_the_valence_band_top_eV": {"300 K": [0.35, 0.35, 0.37, 0.56], "600 K": [0.35, 0.35, 0.37, 0.55], "900 K": [0.34, 0.34, 0.36, 0.55]}, "conductivity_mass_in_electron_masses": {"300 K": [0.84, 0.84, 0.85, 0.98], "600 K": [0.85, 0.85, 0.86, 0.99], "900 K": [0.87, 0.87, 0.88, 1.0]}, "seebeck_mass_in_electron_masses": {"300 K": [0.59, 0.59, 0.58, 0.45], "600 K": [0.6, 0.6, 0.58, 0.45], "900 K": [0.6, 0.6, 0.59, 0.48]}, "overlap_of_these_bands_eV": 0.8}, "ground_state": {"method": "r²SCAN+rVV10", "program": "dft", "energy_above_hull_meV_per_atom": 43, "magnetic_order": "none"}, "notes_on_the_results": {"notes": ["The bands are r²SCAN's, corrected by a fit to HSE06's own levels at 64 k-points. Near the edges the fit misses a point that is left out of it by about 8 meV, on average.", "The bands have an overlap of 0.80 eV, against an overlap of 1.03 eV in r²SCAN with spin–orbit coupling. A narrow gap or an overlap can change much with the method, and these results with it. HSE06 was made self-consistent on a thin k-mesh, which can widen a narrow gap by about 0.05 eV.", "Within 0.3 eV of their top, the valence bands have maxima at Γ (one valley).", "The sums count the calculated bands' states within 1.2 eV of the band edges, with BoltzTraP2's limit on the Fermi function's argument (fd._FD_XMAX) set to 60. For the second set, our script finds the mean squared velocity at each energy in bins of 0.005 meV, on up to eight randomly shifted k-meshes.", "BoltzTraP2 interpolated the bands from 1,301 k-points that symmetry leaves distinct, and misses further points in and around the overlap by about 5 meV. The crystal's lattice planes lie up to 8.5 Å apart, so each k-point near a band edge was put on a line of 16 across the zone, at right angles to those planes. As a check, the sums were repeated with lines of half as many, and with a Fourier series that is smoother from one line to the next, and on a coarser mesh of the interpolated bands, each time with other random shifts. That changes the given tables of Seebeck coefficients and conductivities by 5% or less, with a coefficient's size taken as at least 86 μV/K and at most 500. The values along an axis are null wherever it conducts under 2% as well as the best, since the fit's errors of a few meV can exceed the bands' own dispersion along it.", "If the real crystal has a gap, even HSE06 may leave it too narrow or closed, since the structure was relaxed without one, which can move the bonds that set it.", "The undoped crystal's own electrons and holes change the coefficient by 10 μV/K or more up to 10²¹ per cm³ at 300 K, up to 10²¹ at 600 K and up to 10²¹ at 900 K, and the second set's often at heavier doping and lower temperature too. Those values, of which some even have their sign reversed, hang on the overlap, and on giving electrons and holes the same relaxation time.", "The undoped values hang on the overlap, and the coefficient above all on the assumption that electrons and holes have the same relaxation time.", "The values without an axis are for grains of all orientations side by side. It can conduct under 5% as well along c as it does at best, so the coefficient there is of little use, and a few carriers of the other sign can set it.", "No doping that was calculated gives the coefficient the carriers' own sign, so they have no power factor."]}, "run_times": {"this_property": ["r²SCAN single point, 2 runs (6 atoms): 12 s (64 k-points) and 17 s (480 k-points) on 4 vCPUs (AMD EPYC).", "r²SCAN single point with band energies (6 atoms, 240 k-points, bands at 220 k-points): 13 s on 16 vCPUs (AMD EPYC).", "r²SCAN+SOC single point with band energies, 10 runs (6 atoms, 288 k-points): from 12 s (bands at 8 k-points) to 39 s (bands at 127 k-points) on 16 vCPUs (Intel Xeon), summing to 4.8 min.", "Gaussian-process model of a hybrid's correction to the bands, 4 runs: 1 to 3 s each on 4 vCPUs (Intel Xeon), summing to 9 s.", "HSE06+SOC single point with band energies, 3 runs (6 atoms, 25 k-points, light settings): from 91 s (bands at 21 k-points) to 1.9 min (bands at 17 k-points) on 16 vCPUs (Intel Xeon), summing to 5.2 min.", "r²SCAN+SOC single point with band energies, 4 runs (6 atoms, 288 k-points): from 71 s (bands at 132 k-points) to 77 s (bands at 133 k-points) on 16 vCPUs (Intel Xeon), summing to 5.0 min.", "BoltzTraP2, band interpolation and Boltzmann transport, 4 runs (6 atoms, 5 bands): from 39 s to 86 s (both of those: 1,301 irreducible k-points) on 4 vCPUs (AMD EPYC), summing to 4.2 min.", "BoltzTraP2, band interpolation and search for valleys (6 atoms, 5 bands, 778 irreducible k-points): 35 s on 4 vCPUs (AMD EPYC).", "Together these used 4.4 vCPU-hours."]}}